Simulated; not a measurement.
{"formula": "Y2Ag3ZnAl4", "space_group": "P-4m2", "property": "plasma frequency and Fermi velocity", "method": {"name": "r²SCAN", "program": "The DFT code and BoltzTraP2 26.3.1", "known_error": "In our tests on 28 metals, its plasma frequencies missed the measured ones by 13% in the median and were mostly too high, most of all in the magnets Fe and FeSn, at 1.7 and 2.6 times the measured."}, "notes": ["BoltzTraP2 interpolated the bands from 252 irreducible k-points. The sums over the Fermi surface are at 300 K, without spin–orbit coupling. The plasma frequency is Drude's, unscreened. All electrons are taken to have one mean free path λ, which isn't calculated. Correlations that make electrons heavier are left out."], "values": {"plasma_frequency_eV": 5.31, "rms_fermi_velocity_1e5_m_per_s": 7.24, "resistivity_times_mean_free_path_1e-16_ohm_m2": 13.4, "lowest_plasma_frequency_eV": 4.85, "highest_plasma_frequency_eV": 5.52, "resistivity_times_mean_free_path_along_best_axis_1e-16_ohm_m2": 12.3, "resistivity_times_mean_free_path_along_worst_axis_1e-16_ohm_m2": 16.2}, "structure": {"cell": {"a": 4.248, "c": 10.803}, "sites": [["Y", "2g", 0, 0.5, 0.246], ["Ag", "1a", 0, 0, 0], ["Ag", "2g", 0, 0.5, 0.6374], ["Zn", "1b", 0.5, 0.5, 0], ["Al", "1c", 0.5, 0.5, 0.5], ["Al", "1d", 0, 0, 0.5], ["Al", "2g", 0, 0.5, 0.8666]], "relaxed_in": "r²SCAN", "starting_structure": "a calculated one from the Alexandria database"}, "ground_state": {"method": "r²SCAN", "program": "dft", "energy_above_hull_meV_per_atom": 52, "magnetic_order": "none"}, "notes_on_the_results": {"notes": ["The plasma frequency is 5.52 eV in the ab plane and 4.85 along c, with a root mean square of 5.31. On their own k-mesh, these sums have 0.40 states per eV and atom at the Fermi level.", "The resistivity times λ is 12.3 × 10⁻¹⁶ Ω m² in the ab plane and 16.2 along c, with a harmonic mean of 13.4."]}, "run_times": {"this_property": ["r²SCAN single point with band energies (10 atoms, 256 k-points, bands at 50 k-points): 21 s on 4 vCPUs (AMD EPYC).", "r²SCAN single point with band energies, 4 runs (10 atoms, 256 k-points): from 12 s (bands at 112 k-points) to 21 s (bands at 320 k-points) on 16 vCPUs (AMD EPYC), summing to 66 s.", "BoltzTraP2, band interpolation and Boltzmann transport, 3 runs (10 atoms, 6 bands): from 6 s (50 irreducible k-points) to 8 s (252 irreducible k-points) on 4 vCPUs (Intel Xeon), summing to 21 s.", "Together these used 20 vCPU-minutes."]}}